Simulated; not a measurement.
{"formula": "CaGe3Se4", "space_group": "Pm", "property": "band gap under pressure", "method": {"name": "r²SCAN, from cells of slightly less and more volume with the shape and atoms relaxed, at 0 K", "program": "dft", "known_error": "In our tests of r²SCAN on nine mostly stiff crystals without moments, the gap's dE/d ln V was on average 1.0 eV from the measured one and its dE/dP 7 meV per GPa, though a soft crystal's error per GPa can be many times that."}, "caution": "Some of these results are doubtful; see the notes after them.", "values": {"gap_slope_with_pressure_meV_per_GPa": null, "gap_slope_with_log_volume_eV": null, "least_direct_gap_slope_with_log_volume_eV": null, "hydrostatic_bulk_modulus_GPa": 34.8}, "structure": {"cell": {"a": 4.253, "b": 3.983, "c": 11.694, "beta": 91.4}, "sites": [["Ca", "1a", 0, 0, 0], ["Ge", "1a", 0.0261, 0, 0.5026], ["Ge", "1b", 0.48, 0.5, 0.2362], ["Ge", "1b", 0.5051, 0.5, 0.734], ["Se", "1a", 0.083, 0, 0.2521], ["Se", "1a", 0.91, 0, 0.7411], ["Se", "1b", 0.4238, 0.5, 0.5156], ["Se", "1b", 0.4975, 0.5, 0.0136]], "relaxed_in": "r²SCAN", "starting_structure": "a calculated one, made by putting other elements into a structure from the Materials Project or the Crystallography Open Database and relaxing it with the learned potential PET-OMat"}, "ground_state": {"method": "r²SCAN", "program": "dft", "energy_above_hull_meV_per_atom": 72, "band_gap_eV": 0.79, "magnetic_order": "none"}, "notes_on_the_results": {"notes": ["With 2% less and more volume (steps of 0.02 in ln V), and the shape and atoms relaxed, the pressure changes by +0.73 and −0.66 GPa, which is a bulk modulus of 34.8 GPa. Each 1% of volume changes a by 0.56%, b by 0.13% and c by 0.32%, and the angles too.", "The r²SCAN gap changes by −19 meV when squeezed and by +5 meV when stretched. Those make no single slope. The squeezed side alone gives a dE/d ln V of 0.93 eV and the stretched side 0.24, and neither counts as a result.", "The least direct gap changes by −61 meV when squeezed and by +44 meV when stretched. Those make no single slope. The squeezed side alone gives a dE/d ln V of 3.03 eV and the stretched side 2.22, and neither counts as a result.", "The remaining notes are on the crystal's structure and ground state.", "At its size, the gap in r²SCAN is typically 20 to 40% too narrow, by our tests, and can be under half the real one."]}, "run_times": {"this_property": ["r²SCAN relaxation in a fixed cell, 9 runs (8 atoms, 196 k-points): from 12 s to 50 s (both of those: 4 steps) on 16 vCPUs, summing to 4.2 min.", "r²SCAN single point with band energies, 3 runs (8 atoms, bands at 59 k-points): from 14 s (50 k-points) to 18 s (120 k-points) on 4 vCPUs (AMD EPYC), summing to 46 s.", "Together these used 71 vCPU-minutes."]}}